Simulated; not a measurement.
{"formula": "Y2Pd3AuGa4", "space_group": "P-4m2", "property": "plasma frequency and Fermi velocity", "method": {"name": "r²SCAN", "program": "The DFT code and BoltzTraP2 26.3.1", "known_error": "In our tests on 28 metals, its plasma frequencies missed the measured ones by 13% in the median and were mostly too high, most of all in the magnets Fe and FeSn, at 1.7 and 2.6 times the measured."}, "notes": ["BoltzTraP2 interpolated the bands from 702 irreducible k-points. The sums over the Fermi surface are at 300 K, without spin–orbit coupling. The plasma frequency is Drude's, unscreened. All electrons are taken to have one mean free path λ, which isn't calculated. Correlations that make electrons heavier are left out."], "values": {"plasma_frequency_eV": 5.16, "rms_fermi_velocity_1e5_m_per_s": 5.88, "resistivity_times_mean_free_path_1e-16_ohm_m2": 11.4, "lowest_plasma_frequency_eV": 3.92, "highest_plasma_frequency_eV": 5.68, "resistivity_times_mean_free_path_along_best_axis_1e-16_ohm_m2": 9.42, "resistivity_times_mean_free_path_along_worst_axis_1e-16_ohm_m2": 19.3}, "structure": {"cell": {"a": 4.22, "c": 10.461}, "sites": [["Y", "2g", 0, 0.5, 0.2573], ["Pd", "1a", 0, 0, 0], ["Pd", "2g", 0, 0.5, 0.6319], ["Au", "1b", 0.5, 0.5, 0], ["Ga", "1c", 0.5, 0.5, 0.5], ["Ga", "1d", 0, 0, 0.5], ["Ga", "2g", 0, 0.5, 0.8632]], "relaxed_in": "r²SCAN", "starting_structure": "a calculated one from the Alexandria database"}, "ground_state": {"method": "r²SCAN", "program": "dft", "energy_above_hull_meV_per_atom": 49, "magnetic_order": "none"}, "notes_on_the_results": {"notes": ["The plasma frequency is 5.68 eV in the ab plane and 3.92 along c, with a root mean square of 5.16. On their own k-mesh, these sums have 0.55 states per eV and atom at the Fermi level.", "The resistivity times λ is 9.42 × 10⁻¹⁶ Ω m² in the ab plane and 19.3 along c, with a harmonic mean of 11.4."]}, "run_times": {"this_property": ["r²SCAN single point with band energies (10 atoms, 256 k-points, bands at 50 k-points): 28 s on 4 vCPUs (AMD EPYC).", "r²SCAN single point with band energies, 6 runs (10 atoms, 256 k-points): from 12 s (bands at 126 k-points) to 34 s (bands at 320 k-points) on 16 vCPUs (AMD EPYC), summing to 2.6 min.", "BoltzTraP2, band interpolation and Boltzmann transport, 4 runs (10 atoms, 10 bands): from 6 s (50 irreducible k-points) to 10 s (702 irreducible k-points) on 4 vCPUs (Intel Xeon), summing to 29 s.", "Together these used 45 vCPU-minutes."]}}